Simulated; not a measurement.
{"formula": "BaMgCo2F8", "space_group": "P-1", "property": "Bader charges", "method": {"name": "r²SCAN+U (U = 2.3 eV on Co), with Bader's analysis of the density", "program": "our DFT code", "known_error": "In our tests on over 100 crystals, our DFT code's and VASP's mean charges of an element differed by 0.01 e in the median, and by about 0.3 e at most, in perchlorates, where our DFT code's match a calculation with all the electrons."}, "notes": ["A Bader charge is not an oxidation state: in a salt it's usually smaller, and in an alloy it also counts how the atoms share the space.", "Our own script averages the atoms' charges, and gives any maximum of the density on a bond between two like atoms of a non-metal or metalloid to those atoms.", "The remaining notes are on the crystal's structure and ground state.", "In our tests on five chlorides and bromides, the gap in r²SCAN with a U was up to 1.5 eV too narrow. We have tested no fluoride, whose gap may be several eV too narrow.", "r²SCAN+U can choose the wrong magnetic order, or give one to a crystal that really has none."], "values": {"mean_charges_e": {"Ba": 1.74, "Mg": 1.8, "Co": 1.52, "F": -0.82}, "mean_basin_volumes_Å3": {"Ba": 25.0, "Mg": 4.7, "Co": 11.2, "F": 14.6}}, "structure": {"cell": {"a": 4.489, "b": 4.93, "c": 7.709, "alpha": 94.31, "beta": 92.99, "gamma": 92.76}, "sites": [["Ba", "1a", 0, 0, 0], ["Mg", "1b", 0, 0, 0.5], ["Co", "2i", 0.4831, 0.5291, 0.6932], ["F", "2i", 0.1448, 0.2294, 0.3194], ["F", "2i", 0.1842, 0.2306, 0.7111], ["F", "2i", 0.3318, 0.7314, 0.4873], ["F", "2i", 0.4512, 0.727, 0.9184]], "relaxed_in": "r²SCAN+U (U = 2.3 eV on Co)", "starting_structure": "a calculated one from the Alexandria database"}, "ground_state": {"method": "r²SCAN+U", "program": "our DFT code", "energy_above_hull_meV_per_atom": 106, "magnetic_order": "antiferromagnetic"}, "run_times": {"this_property": ["Our DFT code, r²SCAN+U single point with Bader charges (24 atoms, 128 k-points, spin-polarised): 78 s on 16 vCPUs (AMD EPYC)."]}}